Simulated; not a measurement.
{"title": "On NiCl₂(10-14), one Ni atom takes 2 PF₃", "sort": "ligand addition", "process": "A model of a step in thermal atomic layer etching. Materials and reagents are varied systematically, so this pair needn't be a known or workable etch.", "surface": "NiCl₂(10-14). The reacting atom is one of the top Ni atoms, chosen for its low coordination. It starts with 5 Cl as neighbours, of which no Cl is terminal.", "notation": "Each energy is that of its equation's right side less the left, so it's negative where energy is released. What isn't in square brackets is a gas.", "series": [{"series": "On chlorides, heavier halides and chlorinated surfaces, a metal atom takes 2 PF₃", "what_changes": "the surface", "here": "NiCl₂(10-14)"}, {"series": "On the (10-14) face of a dichloride of the CdCl₂ type, a metal atom takes 2 PF₃", "what_changes": "the compound", "here": "NiCl₂"}, {"series": "On NiCl₂(10-14), one Ni atom takes 2 of a neutral base", "what_changes": "the ligand", "here": "PF₃"}, {"series": "On NiCl₂(10-14), one Ni atom takes one PF₃ after another", "what_changes": "their number", "here": 2}], "method": {"slab": "The slab was cut from the crystal, at r²SCAN+rVV10's lattice, as a stoichiometric and nonpolar one whose ending the learned potential PET-MAD chose. Both its sides were relaxed in r²SCAN+rVV10 before its lowest atoms were held. Its ions start in high spin, all parallel. The searches for lower electronic states keep that order, and no Hubbard U is used. For this record DFT relaxed all but the 18 held atoms of the slab's 72 (Ni₂₄Cl₄₈), in a periodic cell of 12.48 by 12.48 Å at 112° (1.44 nm²) that is 27.5 Å high.", "dft": "Plane-wave PAW DFT in our DFT code, with a cutoff of 570 eV (around which the plane waves fade out), the Γ point alone, Gaussian smearing of 0.02 eV and a dipole correction. Each gas is one molecule in a box, at the same cutoff. Structures were converged on r²SCAN+rVV10's own forces, to 0.03 eV/Å unless a doubt says otherwise, by our optimiser, in which a learned potential only chooses the next point. Each energy is then a single point with a search for lower electronic states, magnetic ones included. The values in HSE06-D3(BJ), rev-vdW-DF2, RPBE and ωB97M-V are such single points on r²SCAN+rVV10's structures, and not those methods' own minima or saddles. RPBE has no dispersion term, so can put a state that dispersion binds, as it does a large adsorbed molecule, far too high.", "search": "Each changed surface was searched with the potential PET-MAD-S 1.6, learned from r²SCAN without spin, with D3(BJ) added, in 288 to 672 relaxations from random starts, short hot dynamics, ligands placed anew and hops of anions. That potential was shown Mg in place of Ni, and Zn for the reacting atom, and in a second search Ni itself there, for low spin. The lowest forms were then annealed and ranked again by a second learned potential, for further starts. Only forms in which every ligand is whole and bonded to the reacting atom, and no other metal atom has moved by over 1.6 Å, were counted. Those counts include a deeper search, from new starts and with more moves of anions, for the surface with 2 PF₃ on its Ni atom and the surface without its Ni atom and 2 Cl. The vacancy was also searched without the limit on moves, which gained 0.1 eV at most. Molecules' shapes and spins were searched with the learned potential OrbMol-v2. DFT relaxed the lowest one or few of each, and its own lowest is given. A lower form may exist.", "crystal": "The bulk crystal is NiCl₂ in the space group R-3m, relaxed in r²SCAN+rVV10, with a 7×7×7 mesh of k-points. It starts as a ferromagnet, and its largest moment in μB ends at 1.7 in HSE06-D3(BJ), 1.5 in RPBE, 1.4 in rev-vdW-DF2, 1.6 in r²SCAN+rVV10 and 1.7 in ωB97M-V."}, "known_errors": ["This sort of step hasn't been checked against measurements on surfaces.", "A search with twice the effort and another seed led DFT to a form of one of the changed surfaces over 0.1 eV lower in 11 of 46 repeated cases (by up to 1.33 eV). Those repeats were made without any deeper search. On halides, slabs with 1.5 to 2.1 times the atoms changed 12 cases' energies by 0.076 eV on average (2.1% of their mean size), and by at most 0.22. VASP, on the same structures and where it found the same total moments, changed 26 cases' energies by 0.035 eV on average (1.3% of their mean size), and by at most 0.18. A finer k-mesh changed 24 cases' energies by 0.007 eV on average (0.2% of their mean size), and by at most 0.08.", "With two or more ligands on the atom, one search alone can miss a far lower form. ", "Molecules and crystals passed our check of the changes between like cases, against measured or tabulated enthalpies, which include the vibrations that these energies lack. r²SCAN+rVV10's mean errors, with their shares of the enthalpies' mean size, were 0.17 eV (5%) for 19 sublimations of halides, 0.10 eV (9%) for 13 gaseous dimers and adducts, 0.31 eV (33%) for 9 gas reactions that each exchange two to four F for Cl (half of it from InF₃ alone) and 0.33 eV (35%) for 4 reactions that form gaseous acetylacetonates. In the first two groups its values mostly lie above the enthalpies. On r²SCAN+rVV10's structures the four shares were 4, 8, 50 and 52% in HSE06-D3(BJ); 11, 10, 39 and 46% in rev-vdW-DF2; 43, 42, 41 and 53% in RPBE; 4, 5, 35 and 24% in ωB97M-V.", "Energies are electronic ones, extrapolated to no smearing, with no zero-point, thermal or entropy terms and no spin–orbit coupling. They hold for this slab and coverage, and the slab's size wasn't varied for this case.", "These are differences between minima. No barrier was calculated, nor any decomposition of the ligands, and each gas is the one written molecule, though some would condense or form larger ones."], "values": [{"quantity": "energy to take up the last ligand", "definition": "[the surface with 1 PF₃ on its Ni atom] + PF₃ → [the surface with 2 PF₃ on its Ni atom]", "eV": {"r²SCAN+rVV10": 0.29, "HSE06-D3(BJ)": 0.54, "rev-vdW-DF2": 0.5, "RPBE": 1.05, "ωB97M-V": 0.61}, "agreement": "The 4 methods with dispersion agree on the sign, and span 0.32 eV, or 110% of r²SCAN+rVV10's value. RPBE, without dispersion, has the same sign as r²SCAN+rVV10."}, {"quantity": "energy for the atom to leave with its ligands", "definition": "[the surface with 2 PF₃ on its Ni atom] → [the surface without its Ni atom and 2 Cl] + NiCl₂(PF₃)₂", "eV": {"r²SCAN+rVV10": 1.98, "HSE06-D3(BJ)": 2.01, "rev-vdW-DF2": 1.08, "RPBE": -0.58, "ωB97M-V": 2.21}, "agreement": "The 4 methods with dispersion agree on the sign, and span 1.13 eV, or 57% of r²SCAN+rVV10's value. RPBE, without dispersion, has the opposite sign to r²SCAN+rVV10."}, {"quantity": "energy for the atom to leave as its plain halide", "definition": "[the starting surface] → [the surface without its Ni atom and 2 Cl] + NiCl₂", "eV": {"r²SCAN+rVV10": 3.42, "HSE06-D3(BJ)": 3.31, "rev-vdW-DF2": 2.75, "RPBE": 1.39, "ωB97M-V": 3.47}, "agreement": "The 4 methods with dispersion agree on the sign, and span 0.72 eV, or 21% of r²SCAN+rVV10's value. RPBE, without dispersion, has the same sign as r²SCAN+rVV10."}, {"quantity": "energy of the whole removal from this site", "definition": "[the starting surface] + 2 PF₃ → [the surface without its Ni atom and 2 Cl] + NiCl₂(PF₃)₂", "eV": {"r²SCAN+rVV10": 1.45, "HSE06-D3(BJ)": 1.9, "rev-vdW-DF2": 0.88, "RPBE": 0.32, "ωB97M-V": 2.25}, "agreement": "The 4 methods with dispersion agree on the sign, and span 1.37 eV, or 94% of r²SCAN+rVV10's value. RPBE, without dispersion, has the same sign as r²SCAN+rVV10."}, {"quantity": "energy of the whole removal from the bulk crystal", "definition": "[one Ni atom's share of the bulk crystal] + 2 PF₃ → NiCl₂(PF₃)₂", "eV": {"r²SCAN+rVV10": 0.64, "HSE06-D3(BJ)": 1.16, "rev-vdW-DF2": 0.17, "RPBE": -0.18, "ωB97M-V": 1.4}, "agreement": "The 4 methods with dispersion agree on the sign, and span 1.23 eV, or 192% of r²SCAN+rVV10's value. RPBE, without dispersion, has the opposite sign to r²SCAN+rVV10."}], "notes": ["With 2 PF₃, a form with a ligand on a neighbouring atom may lie lower.", "For the surface with 2 PF₃ on its Ni atom, a form whose total moment is 2 μB smaller lies only 0.21 eV higher in r²SCAN+rVV10. The other methods didn't calculate it.", "With 2 PF₃, 1 of the surface's own Cl has gone to a new site, and that state's energy includes this, on which the methods can differ much.", "In r²SCAN+rVV10 the last PF₃'s uptake costs energy. Only forms that hold it on this Ni atom were counted, so that state may be a forced one, whose energy includes the cost of opening the site, or a lower form was missed. The bonds that tie the atom to the surface fall from 5 to 4."], "states": {"about": "All of these are r²SCAN+rVV10's, unless a key names another method. An atom's number is its place in the cell, and a bonded neighbour is any atom within about 1.3 times the sum of the covalent radii. Atoms' moments are Hirshfeld's. A slab's gap and edges are those of the whole thin slab at its k-points, surface states and underside included, so they aren't the material's own. Where a molecule has no bound empty level, its LUMO is a state of its box. The dipole is the whole cell's, and is positive where its positive end is on top. Numbers differ from state to state. Positions are those of the reacting atom, its ligands and their bonded neighbours, or of the atoms around a vacancy, with the vacuum along +z.", "each": [{"state": "the starting surface", "formula": "Ni₂₄Cl₄₈", "bonded_neighbours_Å": {"Ni23": "Cl61 2.30, Cl66 2.30, Cl48 2.32, Cl58 2.41, Cl57 2.41"}, "bonds_that_tie_it_to_the_surface_Å": {"Ni23": [2.3, 2.3, 2.32, 2.41, 2.41]}, "bader_charges_e": {"Ni23": 1.11}, "moments_muB": {"cell": 48.0, "Ni23": 1.62, "sizes on the other Ni": "1.59 to 1.62"}, "gap_eV": {"r²SCAN+rVV10": 1.77, "HSE06-D3(BJ)": 3.66}, "band_edges_from_the_vacuum_eV": {"r²SCAN+rVV10": {"highest_filled": -6.74, "lowest_empty": -4.97}, "HSE06-D3(BJ)": {"highest_filled": -7.54, "lowest_empty": -3.88}}, "dipole_e_Å": 0.0, "positions_Å": "Ni23 9.66 1.98 13.49; Cl48 9.74 2.10 11.17; Cl57 9.17 4.34 13.56; Cl58 12.03 2.41 13.56; Cl61 10.26 -0.20 13.86; Cl66 7.41 1.73 13.87"}, {"state": "the surface with 1 PF₃ on its Ni atom", "formula": "Ni₂₄PCl₄₈F₃", "other_starts_relaxed_by_dft_lie_higher_by_eV": [0.0, 0.0, 0.0, 0.0], "bonded_neighbours_Å": {"Ni23": "P73 2.28, Cl66 2.37, Cl61 2.37, Cl48 2.43, Cl58 2.44, Cl57 2.44"}, "bonds_that_tie_it_to_the_surface_Å": {"Ni23": [2.37, 2.37, 2.43, 2.44, 2.44]}, "ligands'_bonds_to_metal_atoms_Å": ["PF₃: P73–Ni23 2.28"], "rise_from_its_starting_place_Å": 0.2, "bader_charges_e": {"Ni23": 1.03, "P73": 2.56, "sum over the ligands": 0.12}, "moments_muB": {"cell": 48.0, "Ni23": 1.52, "sizes on the other Ni": "1.59 to 1.62"}, "gap_eV": {"r²SCAN+rVV10": 1.75, "HSE06-D3(BJ)": 3.64}, "dipole_e_Å": 0.17}, {"state": "the surface with 2 PF₃ on its Ni atom", "formula": "Ni₂₄P₂Cl₄₈F₆", "other_starts_relaxed_by_dft_lie_higher_by_eV": [0.1, 0.1, 0.1, 0.21, 0.21, 0.21, 0.21], "bonded_neighbours_Å": {"Ni23": "P73 2.31, P77 2.31, Cl61 2.40, Cl57 2.41, Cl58 2.41, Cl48 2.55"}, "bonds_that_tie_it_to_the_surface_Å": {"Ni23": [2.4, 2.41, 2.41, 2.55]}, "ligands'_bonds_to_metal_atoms_Å": ["PF₃: P73–Ni23 2.31", "PF₃: P77–Ni23 2.31"], "rise_from_its_starting_place_Å": 0.62, "bader_charges_e": {"Ni23": 0.94, "P73": 2.58, "P77": 2.54, "sum over the ligands": 0.21}, "moments_muB": {"cell": 48.0, "Ni23": 1.47, "sizes on the other Ni": "1.58 to 1.62"}, "gap_eV": {"r²SCAN+rVV10": 1.68, "HSE06-D3(BJ)": 3.55}, "band_edges_from_the_vacuum_eV": {"r²SCAN+rVV10": {"highest_filled": -6.83, "lowest_empty": -5.15}, "HSE06-D3(BJ)": {"highest_filled": -7.67, "lowest_empty": -4.12}}, "dipole_e_Å": -0.07, "positions_Å": "Ni23 10.01 2.29 14.11; Cl48 9.81 2.10 11.57; Cl57 9.27 4.53 13.62; Cl58 12.34 2.67 13.63; Cl61 10.79 0.08 14.65; P73 10.37 2.87 16.32; F74 10.33 4.34 16.78; F75 11.81 2.51 16.77; F76 9.58 2.16 17.44; P77 7.97 1.23 14.42; F78 7.52 0.73 15.81; F79 8.06 -0.15 13.72; F80 6.64 1.70 13.76"}, {"state": "PF₃", "formula": "PF₃", "bader_charges_e": {"P1": 2.46}}, {"state": "the surface without its Ni atom and 2 Cl", "formula": "Ni₂₃Cl₄₆", "other_starts_relaxed_by_dft_lie_higher_by_eV": [0.0, 1.11], "bonded_neighbours_Å": {"Cl47": "Ni19 2.32, Ni16 2.32", "Cl57": "Ni23 2.20, Ni19 2.41", "Cl56": "Ni22 2.20, Ni16 2.41", "Ni23": "Cl57 2.20, Cl59 2.24, Cl60 2.29, Cl58 2.30", "Ni22": "Cl56 2.20, Cl63 2.24, Cl54 2.29, Cl45 2.29", "Cl59": "Ni23 2.24, Ni17 2.34", "Ni21": "Cl52 2.36, Cl53 2.37, Cl55 2.38, Cl58 2.40, Cl33 2.40, Cl60 2.44", "Ni17": "Cl61 2.29, Cl33 2.32, Cl59 2.34, Cl48 2.39, Cl60 2.41"}, "moments_muB": {"cell": 46.0, "sizes on the other Ni": "1.59 to 1.64"}, "gap_eV": {"r²SCAN+rVV10": 1.41, "HSE06-D3(BJ)": 3.27}, "dipole_e_Å": 0.2, "positions_Å": "Ni17 15.47 -1.84 13.50; Ni21 15.00 0.59 11.11; Ni22 6.77 4.25 13.47; Ni23 12.85 0.17 13.47; Cl47 9.73 2.09 11.12; Cl56 8.97 4.28 13.61; Cl57 12.05 2.21 13.61; Cl59 13.18 -2.00 13.97"}, {"state": "NiCl₂(PF₃)₂", "formula": "NiP₂Cl₂F₆", "other_starts_relaxed_by_dft_lie_higher_by_eV": [0.32, 0.66], "bonded_neighbours_Å": {"Ni1": "P8 2.12, P4 2.12, Cl2 2.13, Cl3 2.13"}, "bader_charges_e": {"Ni1": 0.6, "Cl2": -0.5, "Cl3": -0.5, "P4": 2.63, "P8": 2.63}, "homo_lumo_gap_eV": {"r²SCAN+rVV10": 2.2, "HSE06-D3(BJ)": 4.13}, "positions_Å": "Ni1 9.00 7.99 8.99; Cl2 7.80 9.58 9.75; Cl3 10.21 6.41 8.23; P4 7.43 7.74 7.60; F5 6.03 7.43 8.17; F6 7.53 6.62 6.53; F7 7.11 8.93 6.68; P8 10.58 8.26 10.38; F9 10.48 9.36 11.45; F10 11.97 8.59 9.80; F11 10.92 7.06 11.28"}, {"state": "NiCl₂", "formula": "NiCl₂", "bonded_neighbours_Å": {"Ni1": "Cl3 2.04, Cl2 2.04"}, "bader_charges_e": {"Ni1": 0.99, "Cl3": -0.49}, "moments_muB": {"molecule": 2.0, "Ni1": 1.55, "Cl2": 0.22, "Cl3": 0.22}}]}, "run_times": ["r²SCAN+rVV10 relaxation in our DFT code, with the learned potential PET-MAD choosing the steps, 21 runs (69 to 80 atoms): 149 to 2,046 s each on 16 vCPUs (AMD EPYC, Intel Xeon).", "r²SCAN+rVV10 single point in our DFT code, with a search for lower electronic states, 21 runs (69 to 80 atoms): 85 to 527 s each on 16 vCPUs (AMD EPYC, Intel Xeon).", "search for low forms with the learned potential PET-MAD and D3(BJ), 7 runs (69 to 80 atoms): 388 to 1,621 s each on 16 vCPUs (AMD EPYC, Intel Xeon).", "search for low forms with the learned potential PET-MAD and D3(BJ), 3 runs (69 to 72 atoms): 618 to 865 s each on 32 vCPUs (AMD EPYC, Intel Xeon).", "rev-vdW-DF2 single point in our DFT code, with a search for lower electronic states, 5 runs (69 to 80 atoms): 80 to 139 s each on 16 vCPUs (AMD EPYC, Intel Xeon).", "RPBE single point in our DFT code, with a search for lower electronic states, 5 runs (69 to 80 atoms): 42 to 97 s each on 16 vCPUs (AMD EPYC, Intel Xeon).", "HSE06-D3(BJ) single point in our DFT code, with a search for lower electronic states, 3 runs (69 to 72 atoms): 21 to 25 s each on one H200.", "ωB97M-V single point in our DFT code, with a search for lower electronic states, 3 runs (69 to 72 atoms): 49 to 63 s each on one H200.", "anneals by molecular dynamics, and relaxations with a learned potential, and not DFT, 4 runs (69 to 80 atoms): 99 to 128 s each on one shared H100.", "HSE06-D3(BJ) single point in our DFT code, with a search for lower electronic states, 2 runs (76 to 80 atoms): 23 to 26 s each on one H100.", "ωB97M-V single point in our DFT code, with a search for lower electronic states, 2 runs (76 to 80 atoms): 60 to 66 s each on one H100.", "search for a molecule's low forms with the learned potential OrbMol-v2, 3 runs (3 to 11 atoms): 12 to 34 s each on 8 vCPUs (AMD EPYC, Intel Xeon).", "r²SCAN+rVV10 relaxation of a molecule in our DFT code, with the learned potential OrbMol-v2 choosing the steps, 6 runs (3 to 11 atoms): 17 to 308 s each on 16 vCPUs (AMD EPYC, Intel Xeon).", "r²SCAN+rVV10 single point of a molecule in our DFT code, with a search for lower electronic states, 2 runs (3 to 4 atoms): 38 to 88 s each on 8 vCPUs (AMD EPYC).", "rev-vdW-DF2 single point of a molecule in our DFT code, with a search for lower electronic states, 2 runs (3 to 4 atoms): 18 to 54 s each on 8 vCPUs (AMD EPYC).", "RPBE single point of a molecule in our DFT code, with a search for lower electronic states, 2 runs (3 to 4 atoms): 12 to 25 s each on 8 vCPUs (AMD EPYC).", "HSE06-D3(BJ) single point of a molecule in our DFT code, with a search for lower electronic states (4 atoms): 23 s on 8 vCPUs (AMD EPYC).", "ωB97M-V single point of a molecule in our DFT code, with a search for lower electronic states (4 atoms): 57 s on 8 vCPUs (AMD EPYC).", "r²SCAN+rVV10 single point of a molecule in our DFT code, with a search for lower electronic states, 4 runs (11 atoms): 66 to 303 s each on 16 vCPUs (AMD EPYC, Intel Xeon).", "rev-vdW-DF2 single point of a molecule in our DFT code, with a search for lower electronic states (11 atoms): 28 s on 16 vCPUs (Intel Xeon).", "RPBE single point of a molecule in our DFT code, with a search for lower electronic states (11 atoms): 40 s on 16 vCPUs (Intel Xeon).", "HSE06-D3(BJ) single point of a molecule in our DFT code, with a search for lower electronic states (11 atoms): 125 s on 16 vCPUs (AMD EPYC).", "ωB97M-V single point of a molecule in our DFT code, with a search for lower electronic states (11 atoms): 300 s on 16 vCPUs (Intel Xeon).", "HSE06-D3(BJ) single point of a molecule in our DFT code, with a search for lower electronic states (3 atoms): 13 s on one H200.", "ωB97M-V single point of a molecule in our DFT code, with a search for lower electronic states (3 atoms): 22 s on one H200.", "r²SCAN+rVV10 single point of the bulk crystal in our DFT code, with a search for lower electronic states (3 atoms): 4 s on 16 vCPUs (AMD EPYC).", "rev-vdW-DF2 single point of the bulk crystal in our DFT code, with a search for lower electronic states (3 atoms): 5 s on 16 vCPUs (AMD EPYC).", "RPBE single point of the bulk crystal in our DFT code, with a search for lower electronic states (3 atoms): 4 s on 16 vCPUs (AMD EPYC).", "HSE06-D3(BJ) single point of the bulk crystal in our DFT code, with a search for lower electronic states (3 atoms): 46 s on 16 vCPUs (AMD EPYC).", "ωB97M-V single point of the bulk crystal in our DFT code, with a search for lower electronic states (3 atoms): 14 s on one H200."]}